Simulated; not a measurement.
{"formula": "C5H6N2O3", "space_group": "P2_1/c", "property": "Bader charges", "method": {"name": "r²SCAN+rVV10, with Bader's analysis of the density", "program": "our DFT code", "known_error": "In our tests on over 100 crystals, our DFT code's and VASP's mean charges of an element differed by 0.01 e in the median, and by about 0.3 e at most, in perchlorates, where our DFT code's match a calculation with all the electrons."}, "notes": ["Sites are numbered by element in the order of the structure's list, and are given only where an element's atoms differ by 0.05 e or more.", "A Bader charge is not an oxidation state: in a salt it's usually smaller, and in an alloy it also counts how the atoms share the space.", "Our own script averages the atoms' charges, and gives any maximum of the density on a bond between two like atoms of a non-metal or metalloid to those atoms.", "The remaining notes are on the crystal's structure and ground state.", "In a crystal of molecules, the gap in r²SCAN+rVV10 was typically 35 to 45% narrower than by G₀W₀ in our tests."], "values": {"mean_charges_e": {"C": 0.59, "H": 0.37, "O": -1.23, "N": -0.73}, "charges_of_unlike_sites_e": {"C1": 1.04, "C2": 0.56, "C3": -0.03, "C4": 0.0, "C5": 1.39, "H1": 0.09, "H2": 0.16, "H3": 0.14, "H4": 0.55, "H5": 0.63, "H6": 0.63, "O1": -1.18, "O2": -1.26, "O3": -1.27, "N1": -0.67, "N2": -0.8}, "mean_basin_volumes_Å3": {"C": 8.6, "H": 3.8, "O": 17.4, "N": 13.1}}, "structure": {"cell": {"a": 8.634, "b": 6.336, "c": 10.975, "beta": 105.4}, "sites": [["C", "4e", 0.1018, 0.0343, 0.169], ["C", "4e", 0.1809, 0.5916, 0.5901], ["C", "4e", 0.1811, 0.6845, 0.092], ["C", "4e", 0.2546, 0.579, 0.0152], ["C", "4e", 0.3313, 0.6969, 0.9363], ["H", "4e", 0.1023, 0.2064, 0.1544], ["H", "4e", 0.1205, 0.6045, 0.1539], ["H", "4e", 0.2589, 0.0918, 0.5114], ["H", "4e", 0.3625, 0.4907, 0.3819], ["H", "4e", 0.4085, 0.1482, 0.3249], ["H", "4e", 0.4726, 0.1982, 0.7369], ["O", "4e", 0.0389, 0.5456, 0.7444], ["O", "4e", 0.4074, 0.6202, 0.8649], ["O", "4e", 0.4043, 0.206, 0.7948], ["N", "4e", 0.2461, 0.0191, 0.015], ["N", "4e", 0.3167, 0.5869, 0.4416]], "relaxed_in": "r²SCAN+rVV10", "starting_structure": "a measured one from the Crystallography Open Database"}, "ground_state": {"method": "r²SCAN+rVV10", "program": "our DFT code", "energy_above_hull_meV_per_atom": 264, "magnetic_order": "none"}, "notes_on_the_results": {"notes": ["The remaining notes are on the crystal's structure and ground state.", "Its volume ends 10% smaller than in the measured structure from which it began. The calculation leaves out thermal and zero-point expansion."]}, "run_times": {"this_property": ["Our DFT code, r²SCAN+rVV10 single point with Bader charges (64 atoms, 72 k-points): 34 s on 16 vCPUs (Intel Xeon)."]}}